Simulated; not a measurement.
{"step": "CH3CC* → CH2CC* + H*", "face": "Mo(110)", "about": "Part of a network of reactions for the thermal atomic layer deposition of Mo on itself. The slab was cut from the crystal at rev-vdW-DF2's lattice (a = 3.149 Å), and is 6.7 Å thick, with its lowest 50% of atoms held. In rev-vdW-DF2's tests of this slab with Cl, CO and an adatom, a finer k-mesh than the energies' moved an energy of adsorption by up to 0.03 eV (1.5%), a wider cell (where the site was the same) by 0.02 eV (0.8%), and more held layers by 0.02 eV (0.9%), where the percentages are of those energies' mean size. ", "method": "Plane-wave PAW DFT in our DFT code. rev-vdW-DF2 made the structures and vibrations, from starts that learned potentials proposed, and r²SCAN+rVV10, optB88-vdW and RPBE are single points on those structures. optB88-vdW is close kin to rev-vdW-DF2, so their agreement shows little, and RPBE has no dispersion, so it binds large fragments too weakly. A star marks what is adsorbed. Each fragment is alone in its cell on a clean face, where a film that grows is crowded and rough. Energies are electronic, with no zero-point energy unless they say so. The slab is Mo64, with its lowest 32 atoms held, in a cell of 1.12 nm² by 22.5 Å, with a dipole correction. Its k-mesh is 2×2 shifted for structures and 3×3 for energies, which are extrapolated from a Gaussian smearing of 0.2 eV. Each energy had a search for lower electronic states. rev-vdW-DF2's also tested for a magnet, and the other methods have spin only where it found one. Wavenumbers are with the slab held still, so by the reduced mass the stretch of a bond to one of its atoms is too low, by up to about half where that atom is much the lighter. Reactants and products are each at their lowest found, and apart, from runs that aren't among those timed here. Atoms count as bonded within 1.22 times the sum of their covalent radii plus 0.1 Å, and hollows of different stacking aren't told apart.", "search": "The learned potential PET-MAD began 18 scans and 40 guesses with the bonds half made, and refined the lowest, which it also tried at 24 other places. Another learned potential climbed from 32 copies of the lowest tops. DFT tried 2 of the lowest paths, and a lower one may exist. Moves between sites and conformers are taken to be faster than the step. One calculator jumped between all these structures, which is the likely cause of any warning on its trajectory's energy.", "known_errors": ["Against 15 barriers of small molecules on Ru, Rh, Ir and NiAl, derived from measurements (three are those of functionals that match molecular beams, one of them RPBE), the mean absolute error was 0.41 eV (46% of the mean size) in rev-vdW-DF2, 0.50 (55%) in r²SCAN+rVV10, 0.35 (39%) in optB88-vdW and 0.16 (18%) in RPBE. On average rev-vdW-DF2 put the 7 from the gas 0.56 eV (77%) too low, the 5 splittings on the surface 0.29 eV (31%) too low and the 3 recombinations 0.28 eV (22%) too high. In rev-vdW-DF2, 29 differences between them of over 0.2 eV (0.87 on average) were 58% off, and 86% had the right sign. So rev-vdW-DF2 missed our pass mark (0.2 eV and 25%, with differences under 50% off and 85% right in sign). RPBE met it. Trends between faces are barely tested. No measured case had a halogen, a precursor or a large ligand, or was on Mo or a silicide.", "A random 162 steps were searched again on PET-MAD alone, about three times as hard and from another seed. In rev-vdW-DF2 its top was over 0.1 eV lower (about 14% of a typical barrier) in 24, and that much higher in 11. Only 10 of the lower ones were converged saddles that lead to the products, and those were at most 0.5 eV lower.", "As a test of the program alone, VASP made r²SCAN+rVV10 single points on the same structures for 1099 steps of smaller fragments without spin. Its barriers differed from our DFT code's by a mean 0.004 eV (0.6% of their mean size), and by at most 0.03."], "outcome": "The top is a saddle that was converged on DFT's forces, with a negative curvature along its mode. DFT relaxations from its two sides gave the structures before and after it. Those could stop at 0.05 eV/Å, so either may be a shelf and no true minimum.", "top_above_the_reactants_eV": {"rev-vdW-DF2": 0.7, "r²SCAN+rVV10": 0.73, "optB88-vdW": 0.78, "RPBE": 0.83, "range": "0.13 eV, 17% of their mean size (0.08 eV without RPBE)"}, "reaction_energy_eV": {"rev-vdW-DF2": 0.16, "r²SCAN+rVV10": 0.13, "optB88-vdW": 0.2, "RPBE": 0.28, "range": "0.15 eV, 78% of their mean size (0.07 eV without RPBE)", "signs": "agree"}, "rates": {"about": "By transition-state theory, at kT/h over the highest in free energy of the top and the two sides, with no tunnelling, diffusion or count of equivalent paths. Where two fragments meet, a constant is per site, and is to be multiplied by both coverages. The adsorbate's atoms vibrate harmonically on a rigid slab, with imaginary modes and those under 50 cm⁻¹ raised to that, which understates the entropy of what is loosely bound.", "°C": [200, 300, 400], "forward": {"rev-vdW-DF2_zero_point_change_to_the_top_eV": -0.17, "rev-vdW-DF2_prefactor_over_the_top_at_300_°C_per_s": "3.9e+12", "log10_rate_constant_per_s": {"rev-vdW-DF2": [6.8, 7.9, 8.6], "r²SCAN+rVV10": [6.5, 7.7, 8.4], "optB88-vdW": [6.0, 7.2, 8.0], "RPBE": [5.4, 6.7, 7.6], "range": [1.4, 1.2, 1.0], "range_without_RPBE": [0.8, 0.7, 0.6]}}, "backward": {"rev-vdW-DF2_zero_point_change_to_the_top_eV": -0.01, "rev-vdW-DF2_prefactor_over_the_top_at_300_°C_per_s": "8.3e+12", "log10_rate_constant_per_s": {"rev-vdW-DF2": [7.1, 8.2, 8.9], "r²SCAN+rVV10": [6.6, 7.7, 8.5], "optB88-vdW": [6.8, 7.9, 8.7], "RPBE": [7.0, 8.1, 8.9], "range": [0.5, 0.5, 0.4], "range_without_RPBE": [0.5, 0.5, 0.4]}}}, "in_rev-vdW-DF2": {"apart": {"CH3CC*": "C to 3 Mo (×2)", "CH2CC*": "C to 3 Mo (×2); C to 1 Mo", "H*": "H to 3 Mo"}, "along_the_path": {"before": {"eV_against_the_top_on_the_structures_mesh": -0.71, "parting_C3–H4_Å": 1.1, "bonded": "C to 3 Mo (×2)"}, "top": {"eV_against_the_top_on_the_structures_mesh": 0.0, "parting_C3–H4_Å": 1.63, "bonded": "C to 3 Mo (×2); C to 1 Mo; H to 1 Mo"}, "after": {"eV_against_the_top_on_the_structures_mesh": -0.44, "parting_C3–H4_Å": 2.56, "bonded": "C to 3 Mo (×2); C to 1 Mo; H to 3 Mo"}}, "at_the_top": {"bonds_to_the_slab_Å": {"C1–Mo(s)": [2.03, 2.19, 2.21], "C2–Mo(s)": [2.17, 2.29, 2.38], "C3–Mo(s)": [2.37], "H4–Mo(s)": [1.82]}, "own_bonds_Å": {"C1–C2": 1.39, "C2–C3": 1.44, "C3–H5": 1.09, "C3–H6": 1.1}, "bader_charge_e": -1.43, "bader_charges_e": {"C1": -0.74, "C2": -0.54, "C3": -0.07, "H4": -0.18, "H5": 0.06, "H6": 0.05}, "work_function_eV": {"clean": 4.84, "with_it": 4.56}, "d_band_centre_of_the_bonded_atoms_when_clean_eV": -0.21, "largest_move_of_a_slab_atom_Å": 0.15, "wavenumbers_cm-1": "980i 165 222 297 354 379 413 422 606 802 903 1005 1022 1392 1433 1649 2988 3065", "structure_Å": "C1 0.00 0.00 1.35; C2 1.08 -0.84 1.57; C3 2.09 -1.38 2.43; H4 3.44 -1.81 1.62; H5 1.88 -2.33 2.95; H6 2.68 -0.67 3.03; Mo(s) -0.36 -1.73 0.03; Mo(s) -1.33 0.92 0.13; Mo(s) 1.49 0.92 0.02; Mo(s) 2.44 -1.70 0.11"}}, "run_times": ["a search for a fragment's poses with the learned potential PET-MAD (70 atoms): 162 s on 16 vCPUs (AMD EPYC).", "a search for a step's saddles with the learned potential PET-MAD (70 atoms): 448 s on 16 vCPUs (Intel Xeon).", "rev-vdW-DF2 search for a saddle and its ends in our DFT code, with the learned potential PET-MAD choosing the steps (70 atoms): 707 s on 16 vCPUs (Intel Xeon).", "rev-vdW-DF2 relaxation of a slab in our DFT code (64 atoms): 29 s on 16 vCPUs (AMD EPYC).", "rev-vdW-DF2 single point on a slab in our DFT code, with a search for lower electronic states, 3 runs (64 to 70 atoms): 19 to 289 s each on 16 vCPUs (AMD EPYC).", "r²SCAN+rVV10 single point on a slab in our DFT code, with a search for lower electronic states, 2 runs (64 to 70 atoms): 123 to 139 s each on 16 vCPUs (AMD EPYC).", "optB88-vdW single point on a slab in our DFT code, with a search for lower electronic states, 2 runs (64 to 70 atoms): 37 to 46 s each on 16 vCPUs (AMD EPYC).", "RPBE single point on a slab in our DFT code, with a search for lower electronic states, 2 runs (64 to 70 atoms): 32 to 35 s each on 16 vCPUs (AMD EPYC).", "searches for saddles and their ends with a learned potential, and not DFT (70 atoms): 16 s on one shared H100.", "rev-vdW-DF2 force constants of an adsorbate by finite differences in our DFT code (70 atoms): 388 s on 16 vCPUs (AMD EPYC)."]}